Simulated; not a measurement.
{"formula": "TiFePtAl", "space_group": "F-43m", "property": "altermagnetism and spin splitting", "method": {"name": "r²SCAN", "program": "dft", "known_error": "Its classing of a given order agreed with a second analysis for all 137 antiferromagnets in our tests, so it is as sure as the calculated order and structure."}, "notes": ["The values leave out spin–orbit coupling.", "The remaining notes are on the crystal's structure and ground state.", "r²SCAN can give a metal moments that are too large, or that the real one lacks, and can choose the wrong order."], "structure": {"cell": {"a": 6.058}, "sites": [["Ti", "4a", 0, 0, 0], ["Fe", "4c", 0.25, 0.25, 0.25], ["Pt", "4d", 0.75, 0.75, 0.75], ["Al", "4b", 0.5, 0.5, 0.5]], "relaxed_in": "r²SCAN", "starting_structure": "a calculated one from the Open Quantum Materials Database"}, "values": {"is_altermagnet": false, "largest_spin_moment_within_a_sphere_μB": 1.96}, "ground_state": {"method": "r²SCAN", "program": "dft", "energy_above_hull_meV_per_atom": 0, "magnetic_order": "antiferromagnetic"}, "notes_on_the_results": {"notes": ["In the calculated order, spins are opposed in 2/3 of the Fe–Fe pairs at 4.28 Å and in none at 6.06 Å. The real crystal's pattern can be another.", "It isn't an altermagnet, since a translation takes one spin's atoms to the other's, which makes the two spins' bands the same at every k-point. None of the orders that were searched is one."]}}